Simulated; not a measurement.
{"property": "capture of carriers at a defect's level", "host": "diamond", "formula": "C", "space_group": "Fd-3m", "defect": "a vacancy of C", "symbol": "v_C", "level": "(-1/-2)", "series": ["Capture at the levels of v_C in diamond", "Capture at the (-1/-2) level of v_C in diamond, alone and with a neighbouring defect", "Capture at the (-1/-2) level of defects on a site of C in diamond", "Capture at the (-1/-2) level of a vacancy on a group-IV site, in several hosts"], "method": "Every value is calculated by DFT, and not measured, in our plane-wave PAW DFT code. Each is under its method's name: the screened hybrid HSE06; DD-r²SCAN, which is r²SCAN with a share of 1/ε∞ = 0.173 of unscreened exact exchange; the middle-range hybrid HISS; or plain r²SCAN, whose gap is too narrow. The cell has 216 sites, on r²SCAN's lattice, with a shifted 2×2×2 k-mesh and smooth cutoffs centred on 390 eV (HSE06, DD-r²SCAN, HISS and r²SCAN). Each charge's start came from a search of many sites, shapes and spins in r²SCAN and HSE06, on an earlier build. HSE06 relaxed those starts. To find two states that a downhill path joins, one charge's structure is then given the other charge and relaxed. Each method relaxed both states at those spins, and followed each along the line through the minima, with closed shells kept unpolarised. Lower electronic states were searched for at both minima's structures, and not at the other points. The points take a looser SCF tolerance than the default, which moved a test's energy by under 0.2 meV. Where the carrier leaves its orbital on the defect, the difference of the two curves is extended as a straight line. Levels have Kumagai and Oba's correction (Phys. Rev. B 89, 195205), and count from that method's own band edges. Cross-sections follow Alkauskas, Yan and Van de Walle (Phys. Rev. B 90, 075202), on each method's anharmonic curves. All take HSE06's electron–phonon coupling with the bands within 26 meV of the edge, uncorrected for the cell's charge, and a point charge's Sommerfeld factor at HSE06's harmonic mean mass. That analysis is by our own code. There is no spin–orbit coupling, dispersion term, vibrational entropy or narrowing of the gap by vibrations.", "lab_check": {"result": "This kind missed most of the marks that were set before it was compared with measurements. Only its levels passed. The figures are HSE06's, mostly for Si, Ge and GaN, and no gate oxide or silicon nitride was checked.", "levels": "Passed in HSE06 and DD-r²SCAN, and missed in the other two. 55 of 57 were found, and missed by 0.13 eV on average (10% of the gap), and by up to 0.67. DD-r²SCAN's missed by 0.13, HISS's by 0.18 and r²SCAN's by 0.28. Differences within a host missed by 0.14 eV, which is 90% of their mean size, though those over 0.2 eV had the right sign in 93% of pairs. The only three in oxides (Ga₂O₃ and ZnO) were all about 0.4 eV too shallow (34 to 71% of their depth). HSE06's gaps of GaN and AlN are 8% too narrow, and the other hybrids' 5 to 16% too wide. Oxides' gaps may be further off.", "relaxation_energies": "Missed. 20 were too large by 0.17 eV on average (53% of the measured mean), as an offset and not a factor, and the other hybrids' were larger still. In GaN about 0.07 eV of that comes from how the measured ones are defined. Changes within a host were good to 28%, and those over 0.1 eV had the right sign in 96% of pairs. Ten phonon energies were 37% too low, largely as they leave out the ions beyond the cell.", "light": "Missed. All 16 energies were too low, by 0.45 eV on average (17%; DD-r²SCAN's missed by 12% and HISS's by 11%) and by up to 1.3 in ZnO, though changes over 0.2 eV within a host all had the right sign. Ten widths in GaN were within 11% on average, but their order was unreliable.", "cross_sections": "Missed badly. 30 of 44 got a value. The 16 that release under three times their relaxation energy were off by a median factor of 10, and by up to 10⁵. The other 14 were off by a median factor of about 6,000, and by up to 10¹⁰ or more, nearly all too low, as were all 7 at attractive centres.", "barriers": "Missed. The cross-sections' own had a value for only 11, which missed by 0.02 eV on average, or as much as their size. Of the 16 classical barriers on the curves, 8 were under 0.1 eV, and the rest were 0.12 to 2.3 eV. So a high barrier or a small cross-section here doesn't show that the real capture is slow."}, "known_error": "A random sample, of 69 levels of 25 defects, was repeated in HSE06 in a cell about twice as large, at one k-point. In gaps over 2 eV the levels moved by 0.3% of the gap on average, the relaxation energies by 1.5% of their mean and the barriers by 5% of theirs. In narrower gaps those were 1.3%, 7% and 27%, the last mostly in a few cases. Cross-sections typically moved under twofold, but at worst by over 10⁵ (in Ge). By the later, fuller set of those repeats, about one in nine distances between the minima, and one in seven Huang–Rhys factors, moved by 10% or more. Searching 26 crossings in all coordinates changed their barriers by about 20% of their mean, and lowered 5 by over 0.1 eV. In a small cell, VASP's HSE06 repeated 172 sums of the two relaxation energies to 0.3% of their mean in the wider gaps, and to 0.5% in the narrower. In one more it ended in another electronic state, and was 55% higher. A barrier that rests on an extended curve is rough. Searching 61 defects again, with three times the random moves, found a lower state at 7 of their 183 stable charges (4%).", "definitions": "Q is the mass-weighted distance along the straight line from the higher charge's minimum (x = 0) to the lower's (x = 1). A charge's relaxation energy is its energy at the other's structure above its own minimum. Its phonon energy is from the cell's curvature along Q about that minimum, and its Huang–Rhys factor counts the phonons in its relaxation. A barrier on the curves is the least classical energy at which the two states meet, with the carrier at its band's edge. Tunnelling or a crossing off the line can make a real activation energy far lower, and a repulsive centre's field adds to it. Marcus's is (released − λ)²/4λ, for the mean relaxation energy λ, where the two are within twofold. A capture is inverted if it releases more than the final charge's relaxation energy. Light's energies are vertical ones, between the level and that band's edge. They're given where they lie in the gap and both charges keep the carrier on the defect, and don't show that it glows. A width is at half height, for a Gaussian. It takes one vibration along the line for all those in the cell, and so is narrower than they would give wherever soft and stiff ones both take part. A cross-section is for direct capture by many phonons alone, into one final structure, and is the coefficient over √(3kT/m), with the density-of-states mass. It leaves out capture through excited or hydrogen-like states, other vibrations, Auger capture and light, so a real one can be far larger. The carrier is taken to be in its band, though many oxides trap holes by themselves. A host's atom between the sites, with an empty site beside it, has sometimes just swung aside by about 1 Å, with its bonds whole. A small v is a vacancy.", "band_gap_eV": {"HSE06": 5.29, "DD-r²SCAN": 5.59, "HISS": 6.02, "r²SCAN": 4.36}, "level_above_valence_band_eV": {"HSE06": 4.79, "DD-r²SCAN": 4.99, "HISS": 5.34, "r²SCAN": 4.19}, "distance_between_the_minima_u½Å": {"HSE06": 0.35, "DD-r²SCAN": 0.36, "HISS": 0.36, "r²SCAN": 0.4}, "longest_move_of_an_atom_Å": {"HSE06": 0.03, "DD-r²SCAN": 0.03, "HISS": 0.03, "r²SCAN": 0.04}, "states": [{"charge": -1, "net_spin_μB": 3, "structure_in_HSE06": "A 4-fold site of C is empty.", "relaxation_energy_eV": {"HSE06": 0.1, "DD-r²SCAN": 0.1, "HISS": 0.1, "r²SCAN": 0.11}, "phonon_energy_meV": {"HSE06": 80, "DD-r²SCAN": 81, "HISS": 81, "r²SCAN": 77}, "Huang_Rhys_factor": {"HSE06": 1.2, "DD-r²SCAN": 1.3, "HISS": 1.3, "r²SCAN": 1.5}}, {"charge": -2, "net_spin_μB": 2, "structure_in_HSE06": "A 4-fold site of C is empty.", "relaxation_energy_eV": {"HSE06": 0.1, "DD-r²SCAN": 0.1, "HISS": 0.1, "r²SCAN": 0.09}, "phonon_energy_meV": {"HSE06": 81, "DD-r²SCAN": 82, "HISS": 82, "r²SCAN": 73}, "Huang_Rhys_factor": {"HSE06": 1.2, "DD-r²SCAN": 1.2, "HISS": 1.3, "r²SCAN": 1.3}}], "electron_capture": {"reaction": "v_C(-1) + e⁻ → v_C(-2)", "centre": "repulsive", "energy_released_eV": {"HSE06": 0.51, "DD-r²SCAN": 0.59, "HISS": 0.68, "r²SCAN": 0.17}, "barrier_rests_on_an_extended_curve_in": "HSE06, DD-r²SCAN, HISS and r²SCAN", "barrier_on_the_curves_eV": {"r²SCAN": 0.03}, "Marcus's_barrier_eV": {"HSE06": 0.44, "DD-r²SCAN": 0.59, "HISS": 0.81, "r²SCAN": 0.01}, "emitted_light_eV": {"HSE06": 0.41, "DD-r²SCAN": 0.49, "HISS": 0.58, "r²SCAN": 0.08}, "its_width_at_0_K_eV": {"HSE06": 0.21, "DD-r²SCAN": 0.21, "HISS": 0.21}, "absorbed_light_that_frees_the_carrier_eV": {"HSE06": 0.6, "DD-r²SCAN": 0.7, "HISS": 0.78, "r²SCAN": 0.28}, "doubts_on_the_cross_section": "In HSE06 the capture releases over three times its relaxation energy, where one vibration gives far too little, and other routes usually take over.", "direct_multiphonon_cross_section_at_300_K_cm²": {"HSE06": 6.3e-21, "DD-r²SCAN": 1.9e-21, "HISS": 3.5e-22, "r²SCAN": 2.9e-19}, "its_range_among_the_hybrids_in_decades": 1.3, "in_HSE06": {"coupling_eV_per_u½Å": 0.029, "coupling_taken_at": "v_C(-2)", "Sommerfeld_factor_at_300_K": 0.00065, "coefficient_at_300_K_cm³_per_s": 1.1e-13, "cross_section_cm²": {"150 K": 5.8e-22, "450 K": 2.4e-20}, "its_activation_energy_near_300_K_eV": 0.09}}, "hole_capture": {"reaction": "v_C(-2) + h⁺ → v_C(-1)", "centre": "attractive", "energy_released_eV": {"HSE06": 4.79, "DD-r²SCAN": 4.99, "HISS": 5.34, "r²SCAN": 4.19}, "barrier_on_the_curves_eV": {"HSE06": "over 2.5", "DD-r²SCAN": "over 2.5", "HISS": "over 2.5", "r²SCAN": "over 2.5"}, "Marcus's_barrier_eV": {"HSE06": "over 2.5", "DD-r²SCAN": "over 2.5", "HISS": "over 2.5", "r²SCAN": "over 2.5"}, "emitted_light_eV": {"HSE06": 4.69, "DD-r²SCAN": 4.89, "HISS": 5.24, "r²SCAN": 4.07}, "its_width_at_0_K_eV": {"HSE06": 0.21, "DD-r²SCAN": 0.22, "HISS": 0.21, "r²SCAN": 0.22}, "absorbed_light_that_frees_the_carrier_eV": {"HSE06": 4.88, "DD-r²SCAN": 5.09, "HISS": 5.44, "r²SCAN": 4.28}, "doubts_on_the_cross_section": "In HSE06 the capture releases over three times its relaxation energy, where one vibration gives far too little, and other routes usually take over. The coupling is that of one of several orbitals of nearly the same energy, so the carrier's own may differ. An attractive centre often captures much faster through its hydrogen-like states.", "direct_multiphonon_cross_section_at_300_K_cm²": {"HSE06": "under 1e-24", "DD-r²SCAN": "under 1e-24", "HISS": "under 1e-24", "r²SCAN": "under 1e-24"}, "in_HSE06": {"coupling_eV_per_u½Å": 0.017, "coupling_taken_at": "v_C(-1)", "Sommerfeld_factor_at_300_K": 32.0}}, "agreement_between_methods": {"the_level_lies": {"in the gap's upper half": "HSE06, DD-r²SCAN, HISS and r²SCAN"}, "the_lower_barrier_on_the_curves_is": {"the electron's": "HSE06, DD-r²SCAN, HISS and r²SCAN"}, "the_electron's_capture_is": {"inverted": "HSE06, DD-r²SCAN, HISS and r²SCAN"}, "the_hole's_capture_is": {"inverted": "HSE06, DD-r²SCAN, HISS and r²SCAN"}, "range_of_λ_among_the_hybrids_as_percent_of_its_mean": 6}, "atoms_in_HSE06": {"orbital_that_takes_the_carrier": "By Löwdin's projections at x = 0.5 and one k-point, which can make like atoms differ, it has 54% on C2 (mostly p), 7% on C1 (mostly p), 6% on C4 (mostly p) and 5% on C3 (mostly p), and 3% on the half of the atoms that is furthest from the defect.", "bonds_and_near_distances_that_change_most_Å_from_-1_to_-2": ["C4–C1 2.689 → 2.653", "C3–C1 2.689 → 2.657", "C3–C4 2.689 → 2.658", "C2–C7 1.499 → 1.475", "C2–C9 1.499 → 1.476", "C2–C5 1.499 → 1.479", "C8–C1 1.499 → 1.485", "C6–C4 1.499 → 1.486", "C3–C10 1.499 → 1.489"], "shortest_distances_between_a_vacancy's_neighbours_Å": ["C–C 2.69 → 2.65 (2.52 in the perfect crystal)", "C–C 2.69 → 2.66 (2.52 in the perfect crystal)", "C–C 2.69 → 2.66 (2.52 in the perfect crystal)", "C–C 2.69 → 2.71 (2.52 in the perfect crystal)", "C–C 2.69 → 2.71 (2.52 in the perfect crystal)", "C–C 2.69 → 2.72 (2.52 in the perfect crystal)"], "columns": "atom | place at x = 0, in Å from the defect's middle | move to x = 1, in Å | moments at x = 0 and 1, in μB", "nearest_atoms": ["C1 | 0.95 0.95 -0.95 | 0.00 -0.03 -0.01 | 0.48 0.41", "C2 | -0.95 0.95 0.95 | -0.01 0.01 0.02 | 0.48 0.02", "C3 | 0.95 -0.95 0.95 | 0.00 0.00 -0.02 | 0.48 0.44", "C4 | -0.95 -0.95 -0.95 | 0.03 0.00 -0.01 | 0.48 0.42", "C5 | -1.77 1.77 0.01 | 0.00 0.00 0.03 | 0.03 0.01", "C6 | -0.01 -1.77 -1.77 | 0.00 -0.01 -0.01 | 0.03 0.02", "C7 | -1.77 0.01 1.77 | 0.00 0.03 0.00 | 0.03 0.01", "C8 | 1.77 0.01 -1.77 | 0.01 0.00 -0.01 | 0.03 0.02", "C9 | -0.01 1.77 1.77 | -0.03 0.00 0.00 | 0.03 0.01", "C10 | 1.77 -1.77 0.01 | 0.01 -0.01 0.00 | 0.03 0.03"]}, "curves_in_HSE06": {"columns": "x | Q in u½Å | the cell's energy in eV above its own minimum, of v_C(-1) | of v_C(-2). Brackets mark a point that the curve leaves out, as one charge's electrons are changing their state there or before it, and a dash one that wasn't obtained.", "points": ["-5.35 | -1.89 | 2.593 | –", "-3.89 | -1.38 | 1.394 | –", "-2.53 | -0.89 | 0.595 | –", "-1.21 | -0.43 | 0.137 | (0.217)", "0.00 | 0.00 | 0.000 | 0.096", "0.50 | 0.18 | 0.024 | 0.024", "1.00 | 0.35 | 0.096 | 0.000", "2.20 | 0.78 | 0.474 | 0.143", "3.45 | 1.22 | 1.179 | 0.606", "4.70 | 1.66 | 2.220 | 1.407", "6.00 | 2.12 | 3.665 | 2.608"]}, "host_crystal": {"primitive_cell_Å": ["0.0000 1.7799 -1.7799", "-1.7799 -1.7799 0.0000", "0.0000 1.7799 1.7799"], "supercell_matrix": [[-3, 0, 3], [-3, 0, -3], [-3, -6, -3]], "nearest_image_Å": 10.7, "means_over_directions_in_r²SCAN": {"optical_permittivity": 5.78, "static_permittivity": 5.78}, "masses_of_one_band_and_valley_in_HSE06": {"electron": {"density_of_states": 0.48, "harmonic_mean": 0.37}, "hole": {"density_of_states": 0.61, "harmonic_mean": 0.33}}}, "run_times": ["HSE06 relaxation and search for lower electronic states in our DFT code, 3 runs (215 atoms): 28 to 46 s each on one H200.", "HSE06 in our DFT code: both charges' relaxations, the points of both curves, and the searches for lower electronic states (215 atoms): 188 s on one H200.", "HSE06 relaxation of the perfect supercell, and band edges in the primitive cell, in our DFT code (216 atoms): 9 s on one H200.", "HSE06 electron–phonon couplings with the band edges in our DFT code (215 atoms): 130 s on one H200.", "DD-r²SCAN in our DFT code: both charges' relaxations, the points of both curves, and the searches for lower electronic states (215 atoms): 234 s on one H200.", "DD-r²SCAN relaxation of the perfect supercell, and band edges in the primitive cell, in our DFT code (216 atoms): 15 s on one H200.", "HISS in our DFT code: both charges' relaxations, the points of both curves, and the searches for lower electronic states (215 atoms): 241 s on one H200.", "HISS relaxation of the perfect supercell, and band edges in the primitive cell, in our DFT code (216 atoms): 27 s on one H200.", "r²SCAN in our DFT code: both charges' relaxations, the points of both curves, and the searches for lower electronic states (215 atoms): 2,996 s on 32 vCPUs (Intel Xeon).", "r²SCAN relaxation of the perfect supercell, and band edges in the primitive cell, in our DFT code (216 atoms): 27 s on 32 vCPUs (Intel Xeon)."]}